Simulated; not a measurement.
{"formula": "SrCuP2O7", "space_group": "P2_1/c", "property": "refractive index and optical absorption", "method": {"name": "r²SCAN by independent particles, moved to HSE06's gap, without excitons, local fields, phonons or spin–orbit coupling", "program": "dft", "known_error": "We have no test on magnets, and in our tests on 54 other crystals with direct gaps over 1.2 eV, it missed the refractive index measured below the gap by 3% on average."}, "notes": ["The onsets share the error of HSE06's gap. In our tests on nine magnetic oxides of copper, HSE06's gap was always wider than the measured one, by 1.4 eV on average.", "Coordinates of k are in the reciprocal axes of the conventional cell.", "The remaining notes are on the crystal's structure and ground state.", "r²SCAN can choose the wrong magnetic order, or give one to a crystal that really has none."], "caution": "Some of these results are doubtful; see the notes after them.", "values": {"refractive_index_at_long_wavelengths": 1.65, "electronic_permittivity": 2.71, "refractive_index_at_589_nm": 1.66, "refractive_index_at_589_nm_by_polarisation": {"nearly perpendicular to the bc plane": 1.63, "along b": 1.68, "at 8° from c": 1.68}, "birefringence_at_long_wavelengths": 0.047, "birefringence_at_589_nm": 0.054, "abbe_number": 56, "onset_of_direct_absorption_at_1_per_μm_eV": 4.39, "onset_above_band_gap_eV": 0.03, "onset_of_direct_absorption_at_10_per_μm_eV": 5.12, "direct_absorption_at_589_nm_per_μm": 0, "efficiency_of_an_ideal_solar_cell_0.5_μm_thick_by_direct_absorption_percent": 0.0}, "structure": {"cell": {"a": 5.417, "b": 8.116, "c": 13.504, "beta": 112.93}, "sites": [["Sr", "4e", 0.006, 0.1534, 0.218], ["Cu", "4e", 0.3241, 0.6451, 0.6137], ["P", "4e", 0.331, 0.1928, 0.0115], ["P", "4e", 0.404, 0.0377, 0.6597], ["O", "4e", 0.119, 0.1736, 0.9], ["O", "4e", 0.1757, 0.0606, 0.6957], ["O", "4e", 0.2747, 0.0939, 0.0978], ["O", "4e", 0.3165, 0.1166, 0.5424], ["O", "4e", 0.3381, 0.6253, 0.7663], ["O", "4e", 0.3793, 0.6628, 0.4778], ["O", "4e", 0.4784, 0.6401, 0.1504]], "relaxed_in": "r²SCAN", "starting_structure": "a measured one from the Crystallography Open Database"}, "ground_state": {"method": "r²SCAN", "program": "dft", "energy_above_hull_meV_per_atom": 0, "magnetic_order": "antiferromagnetic"}, "notes_on_the_results": {"notes": ["Every transition is moved up by 2.63 eV, which makes the least direct gap 4.36 eV, as in HSE06. That is also its band gap.", "The transition across r²SCAN's least direct gap, at the zone-boundary point k = (0.5, 0.5, −0.5), is forbidden or nearly so: its Kane energy 2|p|²/m is under 0.01 eV. No transition at that point up to 3.0 eV higher has a mean Kane energy of 1 eV.", "Some polarisation reaches 1 per μm at 4.37 eV, and at 4.63 eV all of them do, a spread of 0.26 eV. The first polarisation lies at 17° from a and the last nearly perpendicular to the bc plane, 46° apart.", "Up to 11 eV, the mean ε₂, smoothed, has peaks of 0.26 at 4.7 eV, 0.85 at 5.8 eV and 0.69 at 7.3 eV.", "The shift exceeds the gap that it corrects, so the strength of the absorption near the edge is uncertain. Where that absorption is strong, the index is uncertain too, even at long wavelengths. In a magnet one shift for all transitions is crude, and those within an ion's own shell, which colour many such crystals, are missing.", "The remaining notes are on the crystal's structure and ground state.", "Without a U, the gap in r²SCAN of a compound with moments on an open d shell can be several times too narrow."]}, "run_times": {"this_property": ["HSE06 single point with band energies (44 atoms, 18 k-points, bands at 3 k-points, spin-polarised): 78 s on 32 vCPUs (AMD EPYC).", "r²SCAN single point with independent-particle optics, 2 runs (44 atoms, 72 k-points, spin-polarised): 2.1 min (1 k-point for the optics, 81 empty bands) and 25 min (142 empty bands) on 16 vCPUs (AMD EPYC).", "Together these used 7.9 vCPU-hours."]}}